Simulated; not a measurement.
{"formula": "La2Ti2O5Se2", "space_group": "C2/m", "property": "Seebeck coefficient against doping and temperature", "of": {"carriers": "electrons"}, "method": {"name": "Boltzmann equation at a constant relaxation time, on r²SCAN's bands with spin–orbit coupling", "program": "The DFT code and BoltzTraP2 26.3.1", "known_error": "In our tests on 18 doped crystals with gaps under 1 eV in r²SCAN, it missed 76 measured coefficients by 24 μV/K in the median, and nine in ten by under 100. Our checks add no k-points between the lines that a note describes, so a value can occasionally be off by several times what they show, above all where many bands cross near an edge, as in a supercell."}, "notes": ["Each mass is that of one parabolic band with as many electrons and the same conductivity or Seebeck coefficient. Those are of the electrons alone, and count the undoped crystal's own among them.", "While one sign of carrier conducts, the coefficient depends on how the relaxation time changes with energy, and not on its length. The second set of values has scattering in proportion to the density of states, which in doped crystals missed measurements by more, nearly always falling short, and sometimes had the wrong sign.", "Doping only moves the Fermi level in the static crystal's bands, which is crude at 10²¹ per cm³. Phonon drag and polarons are left out, and whether the crystal can be so doped or so heated isn't calculated."], "caution": "Some of these results are doubtful; see the notes after them.", "structure": {"cell": {"a": 5.594, "b": 5.588, "c": 12.422, "beta": 102.67}, "sites": [["La", "4i", 0.3429, 0, 0.6853], ["Ti", "4i", 0.0549, 0, 0.1478], ["O", "2a", 0, 0, 0], ["O", "8j", 0.1499, 0.246, 0.8184], ["Se", "4i", 0.2013, 0, 0.4019]], "relaxed_in": "r²SCAN", "starting_structure": "a calculated one from the Alexandria database"}, "values": {"net_doping_per_cm3": [1e+18, 1e+19, 1e+20, 1e+21], "seebeck_coefficient_microvolt_per_K": {"300 K": [-541, -343, -156, -52], "600 K": [-630, -438, -246, -98], "900 K": [-98, -477, -311, -145]}, "seebeck_coefficient_with_scattering_by_density_of_states_microvolt_per_K": {"300 K": [-505, -309, -127, -11], "600 K": [-568, -381, -187, -25], "900 K": [180, -370, -235, -58]}, "seebeck_coefficient_by_axis_microvolt_per_K": {"best conducting": {"300 K": [-544, -347, -157, -52], "600 K": [-630, -438, -246, -97], "900 K": [-97, -476, -310, -144]}, "second": {"300 K": [-542, -345, -158, -52], "600 K": [-632, -439, -248, -98], "900 K": [-99, -478, -312, -146]}, "third": {"300 K": [-445, -246, -46, -159], "600 K": [-543, -346, -168, -178], "900 K": [-142, -452, -292, -195]}}, "conductivity_over_relaxation_time_1e18_per_ohm_m_s": {"300 K": [0.022, 0.22, 2.1, 18], "600 K": [0.02, 0.2, 1.9, 15], "900 K": [0.049, 0.16, 1.6, 12]}, "conductivity_over_relaxation_time_by_axis_1e18_per_ohm_m_s": {"best conducting": {"300 K": [0.034, 0.33, 3.3, 28], "600 K": [0.031, 0.3, 3.0, 24], "900 K": [0.076, 0.26, 2.4, 19]}, "second": {"300 K": [0.03, 0.3, 2.9, 26], "600 K": [0.028, 0.27, 2.7, 22], "900 K": [0.069, 0.23, 2.2, 18]}, "third": {"300 K": [0.0017, 0.016, 0.083, 0.2], "600 K": [0.00069, 0.0067, 0.05, 0.27], "900 K": [0.001, 0.0042, 0.037, 0.27]}}, "undoped_seebeck_coefficient_microvolt_per_K": {"600 K": 209, "900 K": 138}, "undoped_seebeck_coefficient_with_scattering_by_density_of_states_microvolt_per_K": {"600 K": 463, "900 K": 334}, "undoped_seebeck_coefficient_by_axis_microvolt_per_K": {"best conducting": {"600 K": 218, "900 K": 138}, "second": {"600 K": 207, "900 K": 138}, "third": {"600 K": -510, "900 K": 136}}, "undoped_conductivity_over_relaxation_time_1e18_per_ohm_m_s": {"600 K": 0.0022, "900 K": 0.05}, "undoped_conductivity_over_relaxation_time_by_axis_1e18_per_ohm_m_s": {"best conducting": {"600 K": 0.0036, "900 K": 0.079}, "second": {"600 K": 0.0031, "900 K": 0.071}, "third": {"600 K": 3.3e-05, "900 K": 0.00097}}, "undoped_carriers_of_each_sign_per_cm3": {"600 K": 4.1e+16, "900 K": 1.1e+18}, "fermi_level_above_the_conduction_band_bottom_eV": {"300 K": [-0.1, -0.04, 0.04, 0.22], "600 K": [-0.26, -0.14, -0.01, 0.19], "900 K": [-0.4, -0.26, -0.08, 0.14]}, "conductivity_mass_in_electron_masses": {"300 K": [1.3, 1.3, 1.3, 1.6], "600 K": [1.4, 1.4, 1.5, 1.8], "900 K": [1.8, 1.8, 1.8, 2.3]}, "seebeck_mass_in_electron_masses": {"300 K": [1.4, 1.4, 1.4, 1.8], "600 K": [1.5, 1.5, 1.5, 1.8], "900 K": [1.7, 1.7, 1.7, 1.9]}, "highest_power_factor_over_relaxation_time_1e10_W_per_m_K2_s": {"300 K": 5.5, "600 K": 16, "900 K": 26}, "doping_at_that_power_factor_per_cm3": {"300 K": 6e+20, "600 K": 6e+20, "900 K": 1e+21}, "seebeck_coefficient_at_that_power_factor_microvolt_per_K": {"300 K": -70, "600 K": -128, "900 K": -148}, "with_a_coefficient_of_at_least_100_microvolt_per_K": {"highest_power_factor_over_relaxation_time_1e10_W_per_m_K2_s": {"300 K": 5.1}, "doping_at_that_power_factor_per_cm3": {"300 K": 1e+20}, "seebeck_coefficient_at_that_power_factor_microvolt_per_K": {"300 K": -150}}, "gap_of_these_bands_eV": 0.81}, "ground_state": {"method": "r²SCAN", "program": "dft", "energy_above_hull_meV_per_atom": 42, "magnetic_order": "none"}, "notes_on_the_results": {"notes": ["The undoped crystal's own electrons and holes change the coefficient by 10 μV/K or more up to 10¹⁹ per cm³ at 900 K, and the second set's often at heavier doping and lower temperature too. Those values hang on the gap, and on giving electrons and holes the same relaxation time. r²SCAN usually makes a gap too narrow. HSE06 gives these bands a gap of 1.50 eV.", "The bands have a gap of 0.81 eV, against a gap of 0.95 eV without spin–orbit coupling. r²SCAN puts empty f bands too low and filled ones too high, so these results would be unreliable if the narrow f bands of La lay near a band edge, which this calculation doesn't tell.", "The sums count the calculated bands' states within 1.2 eV of the band edges, with BoltzTraP2's limit on the Fermi function's argument (fd._FD_XMAX) set to 60. For the second set, our script finds the mean squared velocity at each energy in bins of 0.005 meV, on up to eight randomly shifted k-meshes.", "BoltzTraP2 interpolated the bands from 853 k-points that symmetry leaves distinct, and misses further points near the edges by about 1 meV. The crystal's lattice planes lie up to 12.1 Å apart, so each k-point near a band edge was put on a line of 16 across the zone, at right angles to those planes. As a check, the sums were repeated with lines of half as many, and with a Fourier series that is smoother from one line to the next, each time with other random shifts. That changes the given tables of Seebeck coefficients and conductivities by 3% or less, with a coefficient's size taken as at least 86 μV/K and at most 500.", "The undoped values hang on the gap, and the coefficient above all on the assumption that electrons and holes have the same relaxation time. At 600 K they hold only for a perfect crystal, since a real one's defects can outnumber so few carriers. At 300 K so few carriers cross the gap that they aren't given.", "The values without an axis are for grains of all orientations side by side. In so low a symmetry the axes are the conductivity's principal ones, which are found anew at each doping and temperature. It can conduct under 5% as well along the third as it does at best, so the coefficient there is of little use, and a few carriers of the other sign can set it.", "The highest power factor is sought among the dopings of 10¹⁷ to 10²¹ per cm³ that give the coefficient the carriers' own sign, and leave the Fermi level within 0.5 eV of the gap. At 300 K its coefficient is under 100 μV/K in size, so the carriers' own conduction of heat would leave a poor thermoelectric.", "The remaining notes are on the crystal's structure and ground state.", "At its size, the gap in r²SCAN is typically 20 to 40% too narrow, by our tests, and can be under half the real one."]}, "run_times": {"this_property": ["r²SCAN+SOC single point with band energies, 3 runs (11 atoms, 120 k-points): from 32 s (bands at 40 k-points) to 53 s (bands at 78 k-points) on 16 vCPUs (Intel Xeon), summing to 2.1 min.", "r²SCAN+SOC single point with band energies, 3 runs (11 atoms, 120 k-points, bands at 233 k-points): 90 s to 2.1 min each on 16 vCPUs (Intel Xeon), summing to 5.2 min.", "BoltzTraP2, band interpolation and Boltzmann transport, 3 runs (11 atoms, 9 bands): from 18 s (432 irreducible k-points) to 38 s (853 irreducible k-points) on 4 vCPUs (AMD EPYC), summing to 90 s.", "Together these used 2.0 vCPU-hours."]}}